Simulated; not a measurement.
{"formula": "Zn2GeAs3", "space_group": "Cc", "property": "surface energy and work function", "of": {"face": "(0 0 1)", "terminations": ["half a plane of As, with Zn2Ge at 2.44 Å beneath it as cut", "half a plane of As, with Zn2Ge at 0.77 Å beneath it as cut"]}, "method": {"name": "r²SCAN on a slab", "program": "dft", "known_error": "In our r²SCAN tests, work functions were 0.2 eV too low on average and up to 0.7 (37 faces of 16 crystals), and five elements' mean surface energies within 21% of measurement; compounds' are untested."}, "notes": ["The surface stress is rough: in our test on one face of a metal, it went from 0.8 to 1.9 N/m with the mesh and the thickness.", "The cut leaves half of one plane on each side, and a face that ends in a whole plane can have very different values.", "The cut breaks 10.8 Zn–As (2.43 to 2.46 Å) and 3.6 Ge–As (2.42 to 2.46 Å) bonds per nm², for the two new faces together.", "The slab's two sides differ, so its energy and stress are their means, and any pair of numbers is in the order of the terminations.", "The slab is bare and stoichiometric. A learned potential (PET-OMat) chose its cut and starting positions, from which r²SCAN relaxed it, with its middle held. A reconstruction may have been missed, and no other thickness was tried."], "caution": "Some of these results are doubtful; see the notes after them.", "values": {"mean_surface_energy_J_per_m2": 0.73, "work_function_eV": [4.71, 5.39], "mean_tensile_surface_stress_averaged_over_directions_N_per_m": 0.0, "outer_atoms_move_out_from_slab_middle_A": [{"As": {"least": -0.84, "greatest": 0.07}}, {"As": {"least": 0.3, "greatest": 0.45}}]}, "structure": {"cell": {"a": 6.929, "b": 12.002, "c": 6.826, "beta": 109.23}, "sites": [["Zn", "4a", 0, 0.0828, 0], ["Zn", "4a", 0.0071, 0.2507, 0.5], ["Ge", "4a", 0.0109, 0.4163, 0.0059], ["As", "4a", 0.3761, 0.083, 0.125], ["As", "4a", 0.3795, 0.2491, 0.6216], ["As", "4a", 0.3806, 0.4151, 0.1223]], "relaxed_in": "r²SCAN", "starting_structure": "a calculated one from the Alexandria database", "slab": {"atoms": 48, "thickness_A": 12.9, "surface_cell": {"a": 6.93, "b": 12.0, "gamma": 90.0}}}, "ground_state": {"method": "r²SCAN", "program": "dft", "energy_above_hull_meV_per_atom": 60, "magnetic_order": "none"}, "notes_on_the_results": {"notes": ["Relaxing forms new As–As bonds of 2.44 Å.", "It moves As atoms by up to 2.1 Å, so the values are of a face that has rearranged, and may no longer end as it was cut.", "Another cut of this face gives 0.42 J/m², as the mean of its two sides."]}, "run_times": {"this_property": ["The learned potential PET-OMat, first guess at the structure, which DFT may not use (12 atoms): 11 s on 4 vCPUs (AMD EPYC).", "The learned potential PET-OMat, screening and relaxations of candidate slabs, 3 runs (at most 112 atoms): from 41 s (1 face) to 5.5 min (15 faces) on 16 vCPUs (AMD EPYC), summing to 7.3 min.", "r²SCAN relaxation in a fixed cell, 6 runs (cell with vacuum): from 91 s (24 atoms, 36 k-points, 6 steps) to 7.1 min (48 atoms, 20 k-points, 8 steps) on 16 vCPUs, summing to 28 min.", "r²SCAN single point, 10 runs: from 73 s (24 atoms, 64 k-points, cell with vacuum) to 5.0 min (24 atoms, 440 k-points) on 16 vCPUs (Intel Xeon), summing to 24 min.", "Together these used 16 vCPU-hours.", "These runs were for 6 cuts of its faces together."]}}